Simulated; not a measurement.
{"formula": "CuVO3", "space_group": "R-3", "property": "point defect", "of": {"defect": "Cl on O's site"}, "method": {"name": "r²SCAN supercell at one k-point, searched from several starting structures in PBEsol, relaxed in VASP, given its energies by single points in our DFT code, corrected for its size, and set against HSE06's band edges", "program": "VASP 6.6.1 for the supercells' structures, with our DFT code for their energies, our DFT code for the band edges and the permittivity, and pydefect 0.10.1 for the correction", "known_error": "Twenty donors' levels were 0.15 eV from measured ones on average, but the seven deeper than 0.1 eV were 0.4 off and the worst 1.4; formation energies were 0.5 eV off for Schottky and Frenkel pairs, nearly all in halides, and a like calculation of neutral oxygen vacancies was 0.8 eV off. All those tests but the oxygen vacancies' had VASP's energies for the supercells, and not our DFT code's. The cells weren't relaxed again in our DFT code, which would usually change the energies only slightly. A capture's relaxation and emission peak are more sensitive to that."}, "notes": ["Charges from +1 to −1 were calculated, in a supercell of 80 atoms whose images lie 9.9 Å apart. There, at one mean-value k-point, away from Γ, VASP relaxed ten defect structures with PBEsol, and then, with r²SCAN, the best at each charge that the defect held. A relaxation stops, often at its first step in the second functional, once it is predicted to gain under 4 meV more in the first or 8 meV in the second, and that gain is counted. One that runs out of steps may have up to 50 meV left. The size correction (after Kumagai and Oba) uses a static permittivity of 17 to 46 by axis.", "Cl₂ and O₂ are taken as no richer than at 1000 K and 1 bar, and all else is at 0 K.", "The remaining notes are on the crystal's structure and ground state.", "r²SCAN puts Cu's and Ag's filled d levels too high, so such a compound's gap is typically 0.8 to 1.5 eV too narrow, and can close."], "caution": "Some of these results are doubtful; see the notes after them.", "values": {"host_band_gap_eV": 1.45, "stable_charges": [1, 0], "further_charges_may_be_stable": true, "transition_levels": [{"charges": "+1/0", "above_valence_band_eV": 1.02, "below_conduction_band_eV": 0.43}], "formation_energy_with_fermi_level_at_valence_band_top_eV": {"+1": 1.03, "0": 2.05, "-1": 3.57}, "formation_energy_with_fermi_level_in_mid_gap_eV": 1.75, "growth_for_these_energies": {"favours_the_defect": "most", "chemical_potentials_from_elements_at_0_K_eV": {"Cl": -1.2, "O": -1.66}, "in_equilibrium_with": ["Cl₂ gas at 1000 K and 1 bar", "elemental Cu", "solid V₆O₁₃ from the Materials Project"]}, "unpaired_electrons": {"+1": 0, "0": 1}, "capture_of_a_carrier": {"charge_before": 0, "captures": "hole", "zero_phonon_line_eV": 1.02, "relaxation_energy_eV": null, "mean_phonon_energy_meV": null, "huang_rhys_factor": null, "classical_barrier_to_nonradiative_capture_eV": null, "emission_peak_if_radiative_eV": null, "emission_width_at_300_K_eV": null}}, "structure": {"cell": {"a": 4.929, "c": 14.059}, "sites": [["Cu", "6c", 0, 0, 0.1415], ["V", "6c", 0, 0, 0.3552], ["O", "18f", 0.0078, 0.37, 0.9237]], "relaxed_in": "r²SCAN", "starting_structure": "a calculated one from the Materials Project"}, "ground_state": {"method": "r²SCAN", "program": "our DFT code", "energy_above_hull_meV_per_atom": 0, "magnetic_order": "none"}, "notes_on_the_results": {"notes": ["Aligned by the mean electrostatic potential, HSE06's valence-band top lies 0.66 eV below r²SCAN's, and its conduction-band bottom 0.09 eV above r²SCAN's, whose gap is 0.71 eV with the supercell's settings. Unless it is said below, a deep level stays put while those edges move, so its depth changes by that edge's shift.", "The formation energies and levels are from single points in our DFT code with r²SCAN, at the same k-point, on the structures that VASP relaxed: the perfect cell's and the defect's at charges of +1, 0 and −1. The elements' energies are our DFT code's too, as the chemical potentials are. The structures, the spins, the orbitals that decide which states count and the relaxation that follows a capture are VASP's. So are r²SCAN's own gap and band edges above.", "No negative state was found to be stable in the gap (though the crossing (0/−1) lies only 0.07 eV inside the conduction band).", "At a charge of +1, it has 2 Cu at 2.19 to 2.31 Å and 2 V at 2.32 to 2.43 Å, where O had 2 V at 1.77 to 2.07 Å and 2 Cu at 2.02 to 2.24 Å, and lies 0.3 Å off the site. At a charge of 0, with one unpaired electron and 40% of the atoms' spin on two V, it has 2 Cu at 2.20 to 2.31 Å and 2 V at 2.31 to 2.42 Å, where O had 2 V at 1.77 to 2.07 Å and 2 Cu at 2.02 to 2.24 Å, and lies 0.3 Å off the site.", "At a charge of 0 the defect can capture a hole from the valence-band top, which frees 1.02 eV. The energy that the atoms then give to phonons is uncertain, since before they move the captured carrier may lie partly in a band, so it isn't given, and nor is what follows from it. Any error in HSE06's gap passes into these energies.", "At a charge of −1 the extra electrons spread widely from each of the search's usual starting structures that settled in PBEsol, whose conduction band lies too low. So four distorted starting structures were relaxed again at a k-point where that band lies 0.07 eV higher. None gave a settled structure with those electrons localised in the gap. A DX centre isn't ruled out.", "At a charge of −1, where it isn't stable, the last carriers may be the band's own, which only so small a cell holds near the defect. Only the nearest neighbours are listed, so longer bonds may be left out."]}, "run_times": {"this_property": ["Our DFT code, r²SCAN single point, 5 runs: from 5 s (10 atoms, 98 k-points) to 1.9 min (80 atoms, 1 k-point, spin-polarised) on 4 vCPUs, summing to 3.8 min.", "Our DFT code, HSE06 single point with band energies (10 atoms, 196 k-points, bands at 6 k-points): 85 s on 16 vCPUs (AMD EPYC).", "Our DFT code, r²SCAN single point with band energies (10 atoms, 200 k-points, bands at 4 k-points): 5 s on 4 vCPUs (AMD EPYC).", "Our DFT code, r²SCAN DFPT Γ-point phonons, permittivity and Born charges with their ground state (10 atoms, 432 k-points, further k-points of its own for the field's response): 3.4 min on 4 vCPUs (Intel Xeon Platinum 8259CL).", "pydefect, finite-size charge corrections, 10 runs: 2 to 3 s each on 4 vCPUs (AMD EPYC), summing to 24 s.", "Its runs, timed or not, include those on the perfect crystal, and any on an element, but not those behind its hull of competing phases."]}}